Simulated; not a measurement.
{"series": "AlCl3* → AlCl2* + Cl* on NiAl(110)", "what_changes": "the layer that covers the face", "about": "These values are gathered from the members' own records, and the series may have further members that aren't given here. A pair of members is compared in the methods that have both. The methods disagree on it if two put it in opposite orders, each by more than any stated margin, and it's otherwise too close to tell if one is within that margin. Signs are counted likewise. A percentage is null where the mean size is within the margin. Agreement between methods doesn't show that they're right.", "quantities": [{"quantity": "the top above the free molecule, in eV", "methods_and_checks": ["Plane-wave PAW DFT. rev-vdW-DF2 made the structures and vibrations, from starts that learned potentials proposed, and r²SCAN+rVV10, optB88-vdW and RPBE are single points on those structures. optB88-vdW is close kin to rev-vdW-DF2, so their agreement shows little. RPBE has no dispersion, so it binds large fragments too weakly, to the slab and to each other. A star marks what is adsorbed. Energies are electronic, with no zero-point energy unless they say so. PET-MAD ran with D3 dispersion. A covered cell keeps its whole layer, and no barrier to getting through that is counted. Against 15 barriers of small molecules on Ru, Rh, Ir and NiAl, derived from measurements (three are those of functionals that match molecular beams, one of them RPBE), the mean absolute error was 0.41 eV (46% of the mean size) in rev-vdW-DF2, 0.50 (55%) in r²SCAN+rVV10, 0.35 (39%) in optB88-vdW and 0.16 (18%) in RPBE. On average rev-vdW-DF2 put the 7 from the gas 0.56 eV (77%) too low, the 5 splittings on the surface 0.29 eV (31%) too low and the 3 recombinations 0.28 eV (22%) too high. In rev-vdW-DF2, 29 differences between them of over 0.2 eV (0.87 on average) were 58% off, and 86% had the right sign. So rev-vdW-DF2 missed our pass mark (0.2 eV and 25%, with differences under 50% off and 85% right in sign). RPBE met it. Trends between faces are barely tested. No measured case had a halogen, a precursor or a large ligand, or was on Mo or a silicide. That check is of clean faces. Among spectators only two values were checked, water's binding among O on Ru and CO's barrier to burning among O on Rh (with 0.44 of a layer, against the measured 0.5), and the mean absolute error was 0.18 eV (20% of the mean size) in rev-vdW-DF2, 0.33 (37%) in r²SCAN+rVV10, 0.18 (21%) in optB88-vdW and 0.27 (30%) in RPBE. These are too few for a pass."], "members": [{"member": "none", "rev-vdW-DF2": -1.34, "r²SCAN+rVV10": -1.52, "optB88-vdW": -1.33, "RPBE": -0.32}, {"member": "iPr-amd*, 2 in the cell, or 1.2 a nm² (iPr-amd is N,N'-diisopropylacetamidinate, C8H17N2)", "note": "Its own record lists doubts.", "rev-vdW-DF2": -1.14, "r²SCAN+rVV10": -1.35, "optB88-vdW": -1.19, "RPBE": 0.5}, {"member": "iPr-dad*, 2 in the cell, or 1.2 a nm² (iPr-dad is 1,4-diisopropyl-1,4-diazabutadiene, C8H16N2)", "rev-vdW-DF2": -1.76, "r²SCAN+rVV10": -1.88, "optB88-vdW": -1.88, "RPBE": -0.3}, {"member": "acac*, 4 in the cell, or 2.4 a nm² (acac is acetylacetonate, C5H7O2)", "note": "Its own record lists doubts.", "rev-vdW-DF2": -1.55, "r²SCAN+rVV10": -1.79, "optB88-vdW": -1.64, "RPBE": 0.28}, {"member": "dmap*, 4 in the cell, or 2.4 a nm² (dmap is 1-dimethylamino-2-propoxide, C5H12NO)", "note": "Its own record lists doubts. ", "rev-vdW-DF2": -2.03, "r²SCAN+rVV10": -2.14, "optB88-vdW": -2.13, "RPBE": -1.09}, {"member": "(EtCp)*, 5 in the cell, or 3.0 a nm² (EtCp is ethylcyclopentadienyl, C7H9)", "note": "Its own record lists doubts.", "rev-vdW-DF2": -0.9, "r²SCAN+rVV10": -1.11, "optB88-vdW": -0.96, "RPBE": 0.21}, {"member": "Me-amd*, 5 in the cell, or 3.0 a nm² (Me-amd is N,N'-dimethylacetamidinate, C4H9N2)", "note": "Its own record lists doubts.", "rev-vdW-DF2": -0.74, "r²SCAN+rVV10": -1.22, "optB88-vdW": -0.72, "RPBE": 2.23}, {"member": "CH2CHCH2*, 3 in the cell, or 3.2 a nm²", "note": "Its own record lists doubts.", "rev-vdW-DF2": -1.35, "r²SCAN+rVV10": -1.55, "optB88-vdW": -1.36, "RPBE": 0.22}, {"member": "PF3*, 3 in the cell, or 3.2 a nm²", "rev-vdW-DF2": -1.04, "r²SCAN+rVV10": -1.32, "optB88-vdW": -1.1, "RPBE": 0.59}, {"member": "(Cp)*, 6 in the cell, or 3.7 a nm² (Cp is cyclopentadienyl, C5H5)", "note": "Its own record lists doubts.", "rev-vdW-DF2": -0.01, "r²SCAN+rVV10": -0.23, "optB88-vdW": 0.0, "RPBE": 1.6}, {"member": "Cl*, 7 in the cell, or 7.5 a nm²", "note": "Its own record lists doubts.", "rev-vdW-DF2": 0.3, "r²SCAN+rVV10": 0.21, "optB88-vdW": 0.35, "RPBE": 2.13}, {"member": "CO*, 8 in the cell, or 8.5 a nm²", "note": "Its own record lists doubts.", "rev-vdW-DF2": -0.22, "r²SCAN+rVV10": -0.26, "optB88-vdW": -0.38, "RPBE": 1.85}, {"member": "Al*, 12 in the cell, or 12.8 a nm²", "note": "Its own record lists doubts.", "rev-vdW-DF2": -1.14, "r²SCAN+rVV10": -1.16, "optB88-vdW": -1.17, "RPBE": -0.4}, {"member": "Ni*, 21 in the cell, or 22.4 a nm²", "note": "Its own record lists doubts.", "r²SCAN+rVV10": -2.91, "optB88-vdW": -2.46, "RPBE": -1.4}]}]}